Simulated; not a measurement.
{"formula": "Lu2O2(CO3)", "space_group": "Fmm2", "property": "spin–orbit splittings at the band edges", "method": {"name": "r²SCAN with spin–orbit coupling", "program": "dft", "known_error": "In our tests on 11 semiconductors with no atom heavier than tellurium, r²SCAN's split-off energies were typically 5% under the measured ones (in Carrier and Wei, arXiv:cond-mat/0403409), while its gaps are usually too narrow, and its spin splittings have had only one test against measurement (Sakano et al., arXiv:1205.3005)."}, "notes": ["The bands, and so the gap, were made self-consistent with spin–orbit coupling, with no atom moved.", "r²SCAN puts lutetium's filled 4f level too high, so it may form the valence top here or mix into it, where a real crystal's doesn't.", "Coordinates of k are in the reciprocal axes of the conventional cell.", "The remaining notes are on the crystal's structure and ground state.", "The gap in r²SCAN is typically 20 to 30% too narrow, by our tests."], "values": {"r²SCAN_gap_without_the_coupling_eV": 4.69, "r²SCAN_gap_with_the_coupling_eV": 4.62, "valence_top_at": "near k = (0.5, 1, 0)", "conduction_bottom_at": "near k = (0.4, 0, 0)", "valence_spin_splitting_meV": 2, "conduction_spin_splitting_meV": 26}, "structure": {"cell": {"a": 5.411, "b": 13.231, "c": 5.166}, "sites": [["Lu", "8c", 0, 0.1674, 0], ["C", "4a", 0, 0, 0.4377], ["O", "4a", 0, 0, 0.1826], ["O", "8b", 0.25, 0.25, 0.2511], ["O", "8c", 0, 0.0846, 0.5561]], "relaxed_in": "r²SCAN", "starting_structure": "a calculated one, made by putting other elements into a structure from the Materials Project or the Crystallography Open Database and relaxing it with the learned potential PET-OMat"}, "ground_state": {"method": "r²SCAN", "program": "dft", "energy_above_hull_meV_per_atom": 30, "magnetic_order": "none"}, "notes_on_the_results": {"notes": ["Without the coupling, neither edge is a threefold level that lies clear of the other bands, so no split-off energy is given.", "Spins at the valence edge: the band's two branches lie 1.8 meV apart. The edge is a valley away from the k-points at which time reversal makes them meet, so it has no linear coefficient.", "Spins at the conduction edge: the band's two branches lie 26 meV apart, with their spins along [0 1 0]. The edge is a valley away from the k-points at which time reversal makes them meet, so it has no linear coefficient.", "The remaining notes are on the crystal's structure and ground state.", "The crystal lies 30 meV per atom above another structure of this formula, one built by analogy with a form of Dy₂CO₅, in space group Cmcm."]}, "run_times": {"this_property": ["r²SCAN+SOC single point with band energies (8 atoms, 100 k-points, with a search for the band edges over many further k-points): 21 s on 16 vCPUs (Intel Xeon)."]}}